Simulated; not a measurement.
{"formula": "Sc2Zr3C4", "space_group": "C2/m", "property": "magnetic moments under pressure", "method": {"name": "r²SCAN, from cells of slightly less and more volume with the shape and atoms relaxed, at 0 K", "program": "dft", "known_error": "In our tests of r²SCAN on three strongly magnetic metals, the net moment's fall with pressure was within 12% of the measured one in two of them, but three times too small in YFe₂, and in 29 crystals whose d ln m/d ln V was 1 or more, another meta-GGA found no magnetic order in half, and typically differed by a factor of two in the rest."}, "caution": "The crystal's structure or ground state is in some doubt; see the notes after the results.", "values": {"log_moment_slope_with_log_volume": 4.75, "hydrostatic_bulk_modulus_GPa": 157}, "structure": {"cell": {"a": 11.087, "b": 3.333, "c": 8.25, "beta": 120.56}, "sites": [["Sc", "4i", 0.3881, 0, 0.6112], ["Zr", "2a", 0, 0, 0], ["Zr", "4i", 0.2039, 0, 0.8094], ["C", "4i", 0.2059, 0, 0.301], ["C", "4i", 0.3988, 0, 0.0995]], "relaxed_in": "r²SCAN", "starting_structure": "a calculated one from the Alexandria database"}, "ground_state": {"method": "r²SCAN", "program": "dft", "energy_above_hull_meV_per_atom": 16, "magnetic_order": "ferromagnetic", "kind_of_order_is_decided_in_this_method": false}, "notes_on_the_results": {"notes": ["With 2% less and more volume (steps of 0.02 in ln V), and the shape and atoms relaxed, in the same magnetic order, the pressure changes by +3.28 and −2.99 GPa, which is a bulk modulus of 157 GPa. Each 1% of volume changes a by 0.32%, b by 0.31% and c by 0.38%, and the angles too.", "The integral of the spin density's size, which is 0.06 μB per atom, changes by −8.02% when squeezed and by +10.97% when stretched, so d ln m/d ln V is 4.75. The net moment changes by −0.044 and +0.061 μB per formula unit.", "The remaining notes are on the crystal's structure and ground state.", "The magnetic order is undecided, since no order with opposed spins was tried. DFT often gives a metal weak moments that the real one lacks, so this one's may not be real."]}, "run_times": {"this_property": ["r²SCAN relaxation in a fixed cell, 7 runs (9 atoms, 735 k-points, spin-polarised): from 29 s (2 steps) to 56 s (5 steps) on 16 vCPUs (AMD EPYC), summing to 5.2 min."]}}